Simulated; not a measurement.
{"material": "amorphous Ga₂₉Se₅₅S₁₆", "family": "infrared chalcogenide glasses", "design": {"base": "Se", "second": "S", "second_percent": 16, "third": "Ga", "third_percent": 29, "fourth": null, "fourth_percent": 0}, "nominal_atomic_percent": {"Ga": 29.0, "S": 16.0, "Se": 55.0}, "method": "A learned potential (a NEP) made 4 melts of about 100 atoms at 1400 K. The DFT code then cooled them on r²SCAN+rVV10's own forces, from 1200 to 300 K at 14 K/ps under 0.3 GPa, at Γ, with large-core PAW datasets, a cutoff of 300 eV, a smearing of 0.15 eV, steps of 7 fs and a loose convergence of the electrons. It then relaxed the atoms and the volume at 0 K, with its usual datasets. The load was chosen to bring six trial glasses near their measured densities when a learned potential cooled them. So fast a quench leaves more disorder than a real glass has, and the composition may really crystallise or unmix. The DFT code calculated the cells in r²SCAN+rVV10 at Γ, without spin. A cell counts as relaxed if no force is over 0.15 eV/Å. A learned potential proposes how the ions follow a strain or a field, and directions in which it slides are pinned. That can leave one cell's modulus a fifth too high. The moduli are Voigt's averages, an upper bound. Neighbours are counted within 0.4 Å of the sum of their covalent radii but not across four-membered rings, and their means are over the atoms. The mean bond length averages each kind of bond's median. The formation energy is from the elements' crystals, in the same build and at the same cutoff but on their own k-meshes, with no correction. The electrons' responses are plain r²SCAN's. ε∞ and the Born charges are by perturbation theory, on a shifted 2×2×2 mesh. The spectrum is the DFT code's, of independent electrons on a 2×2×2 mesh, with the empty bands raised by HSE06's shift. Tauc's line is fitted where α is 100,000 to 400,000 per cm. The index is at 1550 nm, from that spectrum alone. The index leaves out the defects' absorption, below the Tauc gap or under 0.25 eV in r²SCAN. From that cut up to the foot of the range of Tauc's fit, or to 0.2 eV above the cut if that is higher, ε₂ is capped by a curve of Tauc's form, (1 − cut/E)², which is scaled to meet the spectrum there, so that ε₂ falls to zero with no step. That shape is a choice. The index's standard error holds the cut and the cap still. A nearly gapless cell's index can be a fifth from the others'. The gap between a cell's HSE06 levels is left out where its gap at Γ in r²SCAN+rVV10 is under 0.25 eV, as such a cell may have a lower state with spin.", "check_against_measurements": "None of these values has been checked against measurements.", "density_g_per_cm3": {"mean": 4.147, "standard_error": 0.054, "cells": 4}, "youngs_modulus_gpa": null, "refractive_index": {"mean": 2.441, "standard_error": 0.023, "cells": 4}, "static_dielectric_constant": {"mean": 10.171, "standard_error": 0.806, "cells": 3}, "tauc_gap_ev": {"mean": 1.816, "standard_error": 0.045, "cells": 4}, "mean_coordination": {"mean": 2.88, "standard_error": 0.015, "cells": 4}, "mean_bond_length_angstrom": {"mean": 2.387, "standard_error": 0.002, "cells": 4}, "formation_energy_ev_per_atom": {"mean": -0.405, "standard_error": 0.005, "cells": 4}, "reuss_lower_bound_on_youngs_modulus_gpa": null, "neighbours": {"Ga": {"S": {"number": 1.043, "median_distance_angstrom": 2.314}, "Se": {"number": 2.966, "median_distance_angstrom": 2.432}}, "S": {"Ga": {"number": 1.891, "median_distance_angstrom": 2.314}, "S": {"number": 0.188, "median_distance_angstrom": 2.057}, "Se": {"number": 0.422, "median_distance_angstrom": 2.229}}, "Se": {"Ga": {"number": 1.564, "median_distance_angstrom": 2.432}, "S": {"number": 0.123, "median_distance_angstrom": 2.229}, "Se": {"number": 0.709, "median_distance_angstrom": 2.38}}}, "spectrum": {"note": "Near and below the gap it includes the defect states that so fast a quench leaves. There one cell's transition can dominate, and so coarse a mesh can exaggerate it. Points that those lowest transitions dominate are left out.", "photon_energy_ev": [1.3, 1.8, 2.3, 2.8, 3.3, 3.8, 4.3, 4.8], "epsilon_2": [0.252, 0.226, 1.483, 2.479, 4.476, 5.441, 5.919, 6.249]}, "each_cells_hse06_gap_between_levels_at_gamma_ev": [null, 1.67, 1.966, 1.564], "hse06_shift_of_the_spectrum_ev": 0.583, "each_cells_refractive_index": [2.445, 2.425, 2.392, 2.499], "notes_on_the_results": {"why_null": "Values of youngs_modulus_gpa and reuss_lower_bound_on_youngs_modulus_gpa that aren't known to be sound are left out.", "remarks": ["Cell 1 gave no response to a field. Its gap in r²SCAN is under 0.25 eV, at Γ or on a 2×2×2 mesh, which is too narrow for a response to a field.", "HSE06's highest filled and lowest empty levels at Γ may be a defect's.", "HSE06's shift is how much further apart it puts the six levels on each side of the gap, on average, than r²SCAN does.", "Tauc's line is fitted to the cells' mean r²SCAN spectrum of independent electrons, raised by HSE06's shift, where α is 100,000 to 400,000 cm⁻¹.", "The cells that have a spectrum have a mean density of 4.147 g/cm³.", "The index depends on the place and the shape of its cut. With a linear ramp from 0.2 eV below the cut to 0.2 eV above it, in place of the cap, it would be 2.461."]}, "run_times": ["melt and quench on a learned NEP in LAMMPS, and an anneal on PET-MAD-S 1.6, of which only 4 hot melts are used here, 6 runs (98 to 102 atoms): 715 to 1,425 s each on 4 vCPUs (AMD EPYC, Intel Xeon).", "r²SCAN+rVV10 dynamics in the DFT code, for one of a quench's four stages, 16 runs (98 to 102 atoms): 238 to 384 s each on one H100.", "r²SCAN+rVV10 relaxation, 4 runs (98 to 102 atoms): 93 to 295 s each on 8 vCPUs (AMD EPYC, Intel Xeon).", "r²SCAN optical spectrum and HSE06 levels in the DFT code, 4 runs (98 to 102 atoms): 130 to 343 s each on 16 vCPUs (AMD EPYC, Intel Xeon).", "r²SCAN+rVV10 elastic constants in the DFT code, with the ions' moves proposed by the learned potential PET-MAD-S 1.6, 4 runs (98 to 102 atoms): 173 to 313 s each on 16 vCPUs (AMD EPYC).", "r²SCAN response to a field in the DFT code, 3 runs (98 to 102 atoms): 20 to 21 s each on one H100.", "r²SCAN+rVV10 force constants in the DFT code, along moves proposed by the learned potential PET-MAD-S 1.6, 3 runs (98 to 102 atoms): 138 to 264 s each on 16 vCPUs (AMD EPYC, Intel Xeon)."]}